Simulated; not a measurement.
{"material": "TaB on CdTe(001)", "family": "metallic compounds on III–V and II–VI semiconductors", "design": {"semiconductor": "CdTe", "face": "(001)", "contact": "TaB"}, "name": "TaB on CdTe(001)", "semiconductor": "CdTe", "semiconductor_face": "(001)", "contact": "TaB", "contact_structure": "relaxed from COD 2310099", "contact_space_group": "Cmcm", "spin": "none, so any magnetic order is left out", "terminating_element": null, "segregated_element": null, "method": "Periodic cells of alternating semiconductor and contact, each with two interfaces and its own orientation of the contact, which takes the strain. The learned potential PET-MAD chose each cell's endings and arrangement. Our DFT code then relaxed all but the semiconductor's middle in r²SCAN (PAW, 480 eV). A barrier joins r²SCAN's Fermi level to the bulk's HSE06 band edges through the electrostatic potential in that middle, with spin–orbit coupling in the valence edge. It and the interface energy are means of the cell's two interfaces. The interface energy is against the bulk semiconductor and the strained contact, whose strain energy is the learned potential's, at the chemical potentials given, which are in the middle of any range that is left free, and against the pure element for any added atoms. That with no reservoir has each cell at the potentials that favour it least, of those that the two crystals allow. A relaxation has settled once its forces are under 0.12 eV/Å and the next step promises under 0.03 eV, or once they are under 0.35 eV/Å and two steps have gained under 0.03 eV.", "check_against_measurements": {"summary": "This method failed its comparison with measurements on such contacts. Against 47 published barriers of cleanly laid contacts on III–V crystals, nearly all pure metals and two on an antimony-covered face, it was 0.30 eV off (root mean square), and 0.19 eV too low on average. The difference between two contacts on one crystal was 0.22 eV off, which is worse than the 0.17 eV of predicting none, though the difference between two semiconductors under one metal did beat that. These compounds, the ordered alloys and interface energies are unchecked. So these values are this method's, and aren't known to be a real contact's.", "properties": {}}, "notes": ["every interface is clean and at 0 K; the search lets the outer 3 to 4 Å of each crystal mix, which for a reactive metal can take up most or all of the contact, as that may be only 11 Å thick", "the search is short and can miss the lowest arrangement, and the barriers have no image lowering or band bending", "the k-mesh is shifted to leave out the zone's centre, so states at a band's very edge aren't sampled; a negative barrier means that the Fermi level lies in the band, and its size is rough", "VASP supplied the band edges' small steps from the k-mesh to the true extrema, and the spin–orbit shift", "the comparison with measurements above has no II–VI crystal; in a separate one, electron barriers on ZnS, ZnTe and CdTe were nearly 0.4 eV too low"], "caution": "Some of these results are doubtful; see the notes after them.", "electron_barrier_eV": 0.58, "hole_barrier_eV": 0.66, "hse06_band_gap_eV": 1.24, "interface_energy_J_per_m2": 2.12, "interface_energy_with_no_reservoir_J_per_m2": 2.98, "values_are": "means over the cells", "cells_without_a_result": 0, "barrier_standard_error_eV": 0.22, "barrier_standard_error_is": "from these cells' scatter", "chemical_potentials_against_the_elements_eV": {"Cd": -0.57, "Te": -0.57, "Ta": -0.88, "B": -0.88}, "cells": [{"contact_face": "(110)", "contact_strains_percent": [-0.1, -2.0], "area_angstrom2": 86.1, "formula": "B48Cd28Ta58Te35", "electron_barrier_eV": 0.4, "hole_barrier_eV": 0.84, "interface_energy_J_per_m2": 2.17, "rough_electron_barriers_at_the_semiconductors_upper_and_lower_faces_from_the_field_in_its_middle_eV": [0.01, 0.79], "depth_of_the_deepest_atom_whose_bonding_differs_from_the_bulks_angstrom": 3.4, "k_mesh": [4, 4, 1], "largest_force_eV_per_angstrom": 0.093, "relaxation_settled": true, "thickest_mixed_layer_angstrom": 0.0, "contact_atoms": 106, "contact_atoms_over_3.6_angstrom_from_the_semiconductors": 80, "structure_from_the_learned_potential": {"lattice_angstrom": [[9.278, 0.0, 0.0], [0.0, 9.278, 0.0], [3.661, 1.198, 39.774]], "species": ["Ta", "Ta", "Ta", "Ta", "Ta", "Ta", "B", "B", "B", "B", "B", "B", "B", "B", "B", "B", "B", "B", "Ta", "Ta", "Ta", "Ta", "Ta", "Ta", "Ta", "Ta", "Ta", "Ta", "Ta", "Ta", "Te", "Te", "Te", "Cd", "Te", "Te", "Cd", "Cd", "Cd", "Te", "Te", "Te", "Te", "Cd", "Cd", "Cd", "Cd", "Te", "Te", "Te", "Te", "Cd", "Cd", "Cd", "Cd", "Te", "Te", "Te", "Te", "Cd", "Cd", "Cd", "Cd", "Te", "Te", "Te", "Te", "Cd", "Cd", "Cd", "Cd", "Te", "Te", "Te", "Te", "Cd", "Cd", "Cd", "Cd", "Te", "Te", "Te", "Te", "Cd", "Cd", "Cd", "Cd", "Te", "Te", "Te", "Te", "Te", "Te", "Ta", "Ta", "Ta", "Ta", "Ta", "Ta", "Ta", "Ta", "Ta", "Ta", "B", "B", "B", "B", "B", "B", "B", "B", "B", "B", "B", "B", "Ta", "Ta", "Ta", "Ta", "Ta", "Ta", "Ta", "Ta", "Ta", "Ta", "Ta", "Ta", "B", "B", "B", "B", "B", "B", "B", "B", "B", "B", "B", "B", "Ta", "Ta", "Ta", "Ta", "Ta", "Ta", "Ta", "Ta", "Ta", "Ta", "Ta", "Ta", "B", "B", "B", "B", "B", "B", "B", "B", "B", "B", "B", "B", "Ta", "Ta", "Ta", "Ta", "Ta", "Ta"], "cartesian_positions_angstrom": [[1.837, 4.993, -16.499], [1.822, 8.087, -16.493], [1.84, 1.888, -16.489], [6.46, 1.894, -16.478], [6.463, 4.998, -16.471], [6.449, 8.087, -16.461], [8.719, 4.997, -15.597], [8.714, 1.895, -15.593], [8.692, 8.097, -15.586], [4.072, 1.892, -15.549], [4.06, 8.087, -15.542], [4.076, 4.993, -15.54], [7.757, 3.447, -15.226], [3.096, 6.534, -15.208], [7.726, 6.541, -15.2], [7.728, 0.366, -15.198], [3.115, 3.448, -15.192], [3.094, 0.34, -15.175], [0.748, 3.433, -14.426], [0.677, 6.567, -14.402], [0.673, 0.351, -14.372], [5.38, 3.433, -14.33], [5.316, 0.353, -14.312], [5.314, 6.552, -14.272], [7.706, 4.976, -13.466], [7.678, 1.909, -13.444], [2.95, 5.02, -13.433], [2.965, 1.869, -13.43], [7.651, 8.118, -13.431], [2.924, 8.055, -13.413], [9.35, 3.466, -11.684], [4.43, 3.414, -11.649], [6.502, 6.417, -11.529], [0.646, 6.53, -11.464], [7.118, 0.524, -11.136], [2.489, 0.286, -11.104], [3.61, 6.283, -10.809], [4.768, 0.295, -9.216], [0.086, 0.225, -9.211], [0.064, 6.82, -8.51], [4.553, 6.975, -8.22], [0.061, 2.686, -8.068], [4.7, 2.74, -8.031], [7.027, 2.307, -6.54], [7.043, 6.909, -6.633], [2.381, 2.304, -6.535], [2.229, 6.946, -6.564], [6.959, 4.639, -4.92], [6.959, 9.278, -4.92], [2.32, 4.639, -4.92], [2.32, 9.278, -4.92], [0.0, 0.0, -3.28], [0.0, 4.639, -3.28], [4.639, 0.0, -3.28], [4.639, 4.639, -3.28], [0.0, 2.32, -1.64], [0.0, 6.959, -1.64], [4.639, 2.32, -1.64], [4.639, 6.959, -1.64], [2.32, 6.959, 0.0], [2.32, 2.32, 0.0], [6.959, 6.959, 0.0], [6.959, 2.32, 0.0], [2.32, 9.278, 1.64], [2.32, 4.639, 1.64], [6.959, 9.278, 1.64], [6.959, 4.639, 1.64], [4.639, 4.639, 3.28], [4.639, 0.0, 3.28], [9.278, 4.639, 3.28], [9.278, 0.0, 3.28], [4.639, 6.959, 4.92], [4.639, 2.32, 4.92], [9.278, 6.959, 4.92], [9.278, 2.32, 4.92], [6.964, 2.178, 6.522], [6.964, 7.102, 6.524], [2.324, 2.176, 6.522], [2.325, 7.103, 6.524], [2.379, 4.638, 8.084], [7.018, 4.639, 8.086], [2.197, 0.001, 8.307], [6.84, 0.001, 8.307], [4.717, 4.628, 9.608], [0.08, 4.63, 9.607], [9.076, 0.007, 10.248], [4.441, 0.007, 10.237], [2.061, 7.425, 11.569], [6.697, 7.424, 11.569], [6.696, 1.858, 11.568], [2.059, 1.857, 11.569], [4.47, 4.643, 12.41], [9.111, 4.643, 12.408], [4.377, 1.597, 13.195], [4.38, 7.682, 13.198], [9.017, 1.597, 13.194], [9.019, 7.682, 13.197], [6.669, 9.28, 13.95], [2.03, 9.28, 13.951], [6.662, 3.205, 14.021], [2.023, 3.205, 14.021], [6.662, 6.078, 14.024], [2.023, 6.079, 14.024], [4.254, 9.28, 14.895], [8.893, 9.28, 14.894], [4.211, 3.098, 14.993], [4.212, 6.184, 14.995], [8.851, 3.098, 14.992], [8.852, 6.185, 14.994], [3.262, 1.555, 15.283], [3.263, 7.73, 15.284], [7.901, 1.555, 15.282], [7.902, 7.73, 15.283], [3.302, 4.642, 15.357], [7.941, 4.642, 15.357], [5.513, 1.556, 16.192], [5.514, 7.728, 16.193], [0.874, 1.556, 16.194], [0.874, 7.728, 16.194], [5.532, 4.642, 16.281], [0.893, 4.642, 16.282], [7.791, 9.281, 17.082], [3.151, 9.281, 17.083], [7.792, 3.089, 17.123], [3.153, 3.089, 17.124], [7.792, 6.195, 17.123], [3.153, 6.195, 17.124], [5.397, 9.281, 18.012], [0.757, 9.281, 18.014], [5.398, 3.087, 18.038], [0.758, 3.087, 18.04], [5.398, 6.197, 18.039], [0.758, 6.197, 18.041], [4.438, 7.742, 18.385], [9.077, 7.742, 18.387], [4.438, 1.544, 18.384], [9.076, 1.544, 18.387], [4.429, 4.643, 18.409], [9.068, 4.643, 18.412], [2.039, 7.741, 19.304], [6.681, 7.741, 19.3], [2.038, 1.544, 19.302], [6.68, 1.544, 19.3], [2.036, 4.643, 19.313], [6.678, 4.642, 19.311], [8.954, 9.282, 20.197], [4.318, 9.282, 20.191], [8.953, 3.093, 20.204], [4.318, 3.092, 20.201], [8.953, 6.194, 20.206], [4.318, 6.193, 20.201], [6.566, 9.28, 21.106], [1.912, 9.282, 21.112], [6.569, 3.094, 21.106], [1.916, 3.094, 21.108], [6.57, 6.192, 21.105], [1.916, 6.192, 21.11], [5.602, 7.738, 21.466], [0.955, 7.74, 21.48], [5.6, 1.549, 21.468], [0.955, 1.548, 21.478], [5.603, 4.642, 21.47], [0.955, 4.645, 21.478], [3.197, 7.741, 22.38], [7.842, 7.738, 22.402], [3.198, 1.549, 22.376], [7.839, 1.546, 22.397], [3.2, 4.643, 22.378], [7.842, 4.644, 22.404]]}, "structure_relaxed_in_r2scan": {"lattice_angstrom": [[9.278, 0.0, 0.0], [0.0, 9.278, 0.0], [3.653, 1.201, 39.788]], "species": ["Ta", "Ta", "Ta", "Ta", "Ta", "Ta", "B", "B", "B", "B", "B", "B", "B", "B", "B", "B", "B", "B", "Ta", "Ta", "Ta", "Ta", "Ta", "Ta", "Ta", "Ta", "Ta", "Ta", "Ta", "Ta", "Te", "Te", "Te", "Cd", "Te", "Te", "Cd", "Cd", "Cd", "Te", "Te", "Te", "Te", "Cd", "Cd", "Cd", "Cd", "Te", "Te", "Te", "Te", "Cd", "Cd", "Cd", "Cd", "Te", "Te", "Te", "Te", "Cd", "Cd", "Cd", "Cd", "Te", "Te", "Te", "Te", "Cd", "Cd", "Cd", "Cd", "Te", "Te", "Te", "Te", "Cd", "Cd", "Cd", "Cd", "Te", "Te", "Te", "Te", "Cd", "Cd", "Cd", "Cd", "Te", "Te", "Te", "Te", "Te", "Te", "Ta", "Ta", "Ta", "Ta", "Ta", "Ta", "Ta", "Ta", "Ta", "Ta", "B", "B", "B", "B", "B", "B", "B", "B", "B", "B", "B", "B", "Ta", "Ta", "Ta", "Ta", "Ta", "Ta", "Ta", "Ta", "Ta", "Ta", "Ta", "Ta", "B", "B", "B", "B", "B", "B", "B", "B", "B", "B", "B", "B", "Ta", "Ta", "Ta", "Ta", "Ta", "Ta", "Ta", "Ta", "Ta", "Ta", "Ta", "Ta", "B", "B", "B", "B", "B", "B", "B", "B", "B", "B", "B", "B", "Ta", "Ta", "Ta", "Ta", "Ta", "Ta"], "cartesian_positions_angstrom": [[1.837, 4.985, -16.507], [1.825, 8.081, -16.495], [1.834, 1.882, -16.505], [6.458, 1.891, -16.486], [6.465, 4.992, -16.472], [6.451, 8.082, -16.481], [8.71, 4.983, -15.596], [8.701, 1.891, -15.593], [8.68, 8.085, -15.581], [4.067, 1.89, -15.547], [4.053, 8.078, -15.54], [4.071, 4.989, -15.534], [7.761, 3.44, -15.236], [3.113, 6.53, -15.217], [7.728, 6.542, -15.22], [7.742, 0.356, -15.22], [3.12, 3.436, -15.209], [3.111, 0.332, -15.206], [0.753, 3.411, -14.411], [0.702, 6.551, -14.436], [0.697, 0.344, -14.4], [5.376, 3.438, -14.317], [5.351, 0.344, -14.358], [5.329, 6.556, -14.241], [7.712, 4.978, -13.48], [7.673, 1.902, -13.449], [2.925, 5.008, -13.461], [2.952, 1.845, -13.437], [7.634, 8.118, -13.449], [2.906, 8.06, -13.425], [9.318, 3.522, -11.679], [4.414, 3.418, -11.658], [6.516, 6.384, -11.499], [0.684, 6.571, -11.53], [7.097, 0.495, -11.153], [2.466, 0.296, -11.1], [3.631, 6.328, -10.898], [4.731, 0.274, -9.227], [0.028, 0.229, -9.221], [0.053, 6.829, -8.484], [4.548, 6.948, -8.221], [0.07, 2.684, -8.054], [4.714, 2.724, -8.038], [7.034, 2.303, -6.541], [7.038, 6.923, -6.644], [2.391, 2.301, -6.544], [2.225, 6.959, -6.579], [6.959, 4.639, -4.92], [6.959, 9.278, -4.92], [2.32, 4.639, -4.92], [2.32, 9.278, -4.92], [0.0, 0.0, -3.28], [0.0, 4.639, -3.28], [4.639, 0.0, -3.28], [4.639, 4.639, -3.28], [0.0, 2.32, -1.64], [0.0, 6.959, -1.64], [4.639, 2.32, -1.64], [4.639, 6.959, -1.64], [2.32, 6.959, 0.0], [2.32, 2.32, 0.0], [6.959, 6.959, 0.0], [6.959, 2.32, 0.0], [2.32, 9.278, 1.64], [2.32, 4.639, 1.64], [6.959, 9.278, 1.64], [6.959, 4.639, 1.64], [4.639, 4.639, 3.28], [4.639, 0.0, 3.28], [9.278, 4.639, 3.28], [9.278, 0.0, 3.28], [4.639, 6.959, 4.92], [4.639, 2.32, 4.92], [9.278, 6.959, 4.92], [9.278, 2.32, 4.92], [6.962, 2.168, 6.545], [6.962, 7.112, 6.545], [2.323, 2.166, 6.544], [2.324, 7.113, 6.544], [2.399, 4.639, 8.064], [7.038, 4.64, 8.068], [2.176, 0.001, 8.33], [6.816, 0.001, 8.33], [4.735, 4.636, 9.63], [0.1, 4.638, 9.63], [9.034, 0.002, 10.339], [4.396, 0.003, 10.335], [2.052, 7.398, 11.57], [6.69, 7.4, 11.573], [6.691, 1.886, 11.57], [2.052, 1.887, 11.568], [4.451, 4.64, 12.404], [9.092, 4.643, 12.402], [4.351, 1.584, 13.181], [4.35, 7.696, 13.181], [8.99, 1.583, 13.179], [8.991, 7.697, 13.18], [6.657, 9.279, 13.991], [2.019, 9.279, 13.993], [6.663, 3.215, 14.025], [2.025, 3.215, 14.024], [6.664, 6.066, 14.025], [2.025, 6.066, 14.024], [4.246, 9.28, 14.894], [8.883, 9.279, 14.893], [4.226, 3.092, 14.962], [4.226, 6.188, 14.962], [8.865, 3.092, 14.96], [8.865, 6.188, 14.962], [3.272, 1.547, 15.283], [3.272, 7.734, 15.284], [7.913, 1.547, 15.282], [7.912, 7.734, 15.282], [3.317, 4.641, 15.342], [7.956, 4.64, 15.341], [5.521, 1.546, 16.19], [5.522, 7.734, 16.19], [0.883, 1.547, 16.191], [0.882, 7.734, 16.19], [5.533, 4.641, 16.262], [0.894, 4.641, 16.262], [7.798, 9.28, 17.077], [3.158, 9.28, 17.077], [7.798, 3.09, 17.112], [3.158, 3.09, 17.114], [7.797, 6.192, 17.112], [3.158, 6.192, 17.114], [5.404, 9.28, 18.01], [0.765, 9.28, 18.012], [5.4, 3.088, 18.029], [0.76, 3.088, 18.028], [5.4, 6.192, 18.028], [0.761, 6.193, 18.03], [4.444, 7.74, 18.378], [9.082, 7.74, 18.381], [4.444, 1.542, 18.379], [9.083, 1.542, 18.381], [4.431, 4.641, 18.403], [9.069, 4.641, 18.403], [2.041, 7.736, 19.305], [6.681, 7.736, 19.3], [2.04, 1.545, 19.303], [6.682, 1.544, 19.301], [2.038, 4.64, 19.317], [6.68, 4.641, 19.318], [8.949, 9.28, 20.192], [4.311, 9.279, 20.19], [8.95, 3.092, 20.193], [4.314, 3.091, 20.196], [8.95, 6.191, 20.196], [4.315, 6.191, 20.193], [6.566, 9.278, 21.111], [1.911, 9.281, 21.114], [6.57, 3.093, 21.113], [1.913, 3.093, 21.116], [6.573, 6.188, 21.115], [1.915, 6.188, 21.118], [5.604, 7.736, 21.473], [0.954, 7.736, 21.484], [5.602, 1.545, 21.471], [0.956, 1.547, 21.479], [5.604, 4.638, 21.479], [0.955, 4.642, 21.488], [3.194, 7.74, 22.384], [7.845, 7.737, 22.407], [3.192, 1.544, 22.386], [7.838, 1.543, 22.4], [3.198, 4.64, 22.38], [7.849, 4.64, 22.408]]}}, {"contact_face": "(010)", "contact_strains_percent": [4.0, 0.1], "area_angstrom2": 43.0, "formula": "B23Cd12Ta24Te16", "electron_barrier_eV": 1.02, "hole_barrier_eV": 0.22, "interface_energy_J_per_m2": 2.07, "k_mesh": [4, 4, 1], "largest_force_eV_per_angstrom": 0.035, "relaxation_settled": true, "thickest_mixed_layer_angstrom": 0.0, "contact_atoms": 47, "contact_atoms_over_3.6_angstrom_from_the_semiconductors": 36, "structure_from_the_learned_potential": {"lattice_angstrom": [[4.639, 4.639, 0.0], [-4.639, 4.639, 0.0], [1.115, 1.097, 37.011]], "species": ["Ta", "Ta", "Ta", "Ta", "B", "B", "B", "B", "B", "B", "B", "B", "Ta", "Ta", "Ta", "Ta", "Te", "Te", "Cd", "Te", "Te", "Cd", "Cd", "Te", "Te", "Cd", "Cd", "Te", "Te", "Cd", "Cd", "Te", "Te", "Cd", "Cd", "Te", "Te", "Cd", "Cd", "Te", "Te", "Cd", "Te", "Te", "Ta", "Ta", "Ta", "Ta", "B", "B", "B", "B", "B", "B", "B", "Ta", "Ta", "Ta", "Ta", "Ta", "Ta", "Ta", "Ta", "B", "B", "B", "B", "B", "B", "B", "B", "Ta", "Ta", "Ta", "Ta"], "cartesian_positions_angstrom": [[-1.134, 8.104, -15.451], [1.169, 5.801, -15.451], [-3.469, 5.801, -15.448], [-1.135, 3.468, -15.447], [1.184, 3.478, -14.722], [3.495, 5.79, -14.72], [1.181, 8.116, -14.716], [-1.146, 5.79, -14.712], [2.339, 4.634, -13.82], [-2.304, 4.633, -13.812], [0.018, 6.952, -13.647], [0.017, 2.314, -13.646], [0.011, 9.27, -12.976], [0.026, 4.631, -12.972], [2.336, 6.945, -12.969], [-2.303, 6.96, -12.969], [-2.302, 4.633, -11.124], [2.327, 4.631, -11.101], [0.013, 4.643, -8.678], [0.003, 7.269, -8.225], [0.005, 2.013, -8.228], [-2.313, 2.319, -6.571], [2.323, 2.319, -6.569], [-2.32, 4.639, -4.92], [2.32, 4.639, -4.92], [4.639, 4.639, -3.28], [0.0, 4.639, -3.28], [0.0, 2.32, -1.64], [0.0, 6.959, -1.64], [2.32, 6.959, 0.0], [2.32, 2.32, 0.0], [-2.32, 4.639, 1.64], [2.32, 4.639, 1.64], [4.639, 4.639, 3.28], [0.0, 4.639, 3.28], [0.0, 2.32, 4.92], [0.0, 6.959, 4.92], [2.317, 6.957, 6.574], [2.326, 2.32, 6.573], [-2.636, 4.641, 8.226], [2.614, 4.64, 8.229], [-0.011, 4.585, 8.674], [-0.028, 2.264, 11.043], [-0.03, 6.884, 11.298], [-2.28, 2.282, 12.98], [2.226, 2.215, 12.981], [0.006, -0.002, 12.983], [-0.061, 4.504, 12.984], [2.293, 4.57, 13.628], [-2.347, 4.569, 13.706], [-0.028, 2.247, 13.848], [-3.449, 3.466, 14.718], [-1.247, 5.668, 14.723], [1.13, 3.405, 14.727], [3.452, 5.73, 14.728], [-1.176, 8.037, 15.384], [1.121, 5.738, 15.385], [-3.508, 5.728, 15.481], [-1.187, 3.406, 15.481], [3.443, 5.72, 17.255], [1.127, 8.044, 17.253], [1.141, 3.419, 17.256], [-1.183, 5.734, 17.253], [-1.186, 8.047, 17.952], [1.13, 5.731, 17.952], [-3.509, 5.73, 17.972], [-1.186, 3.408, 17.973], [-0.03, 9.207, 19.03], [2.291, 6.887, 19.03], [-2.346, 6.889, 19.03], [-0.027, 4.571, 19.031], [-0.028, 6.89, 19.735], [2.291, 4.57, 19.732], [-2.348, 4.571, 19.735], [-0.027, 2.251, 19.735]]}, "structure_relaxed_in_r2scan": {"lattice_angstrom": [[4.639, 4.639, 0.0], [-4.639, 4.639, 0.0], [1.125, 1.104, 37.104]], "species": ["Ta", "Ta", "Ta", "Ta", "B", "B", "B", "B", "B", "B", "B", "B", "Ta", "Ta", "Ta", "Ta", "Te", "Te", "Cd", "Te", "Te", "Cd", "Cd", "Te", "Te", "Cd", "Cd", "Te", "Te", "Cd", "Cd", "Te", "Te", "Cd", "Cd", "Te", "Te", "Cd", "Cd", "Te", "Te", "Cd", "Te", "Te", "Ta", "Ta", "Ta", "Ta", "B", "B", "B", "B", "B", "B", "B", "Ta", "Ta", "Ta", "Ta", "Ta", "Ta", "Ta", "Ta", "B", "B", "B", "B", "B", "B", "B", "B", "Ta", "Ta", "Ta", "Ta"], "cartesian_positions_angstrom": [[-1.137, 8.099, -15.502], [1.164, 5.8, -15.496], [-3.476, 5.8, -15.502], [-1.14, 3.463, -15.496], [1.176, 3.471, -14.777], [3.493, 5.787, -14.765], [1.172, 8.113, -14.771], [-1.153, 5.788, -14.771], [2.34, 4.629, -13.878], [-2.311, 4.636, -13.875], [0.015, 6.956, -13.717], [0.019, 2.315, -13.718], [0.016, 9.27, -12.993], [0.019, 4.631, -12.998], [2.333, 6.955, -12.997], [-2.305, 6.957, -12.995], [-2.279, 4.632, -11.094], [2.315, 4.641, -11.097], [-0.0, 4.64, -8.579], [0.005, 7.271, -8.232], [0.007, 2.008, -8.234], [-2.313, 2.319, -6.569], [2.324, 2.32, -6.568], [-2.32, 4.639, -4.92], [2.32, 4.639, -4.92], [4.639, 4.639, -3.28], [0.0, 4.639, -3.28], [0.0, 2.32, -1.64], [0.0, 6.959, -1.64], [2.32, 6.959, 0.0], [2.32, 2.32, 0.0], [-2.32, 4.639, 1.64], [2.32, 4.639, 1.64], [4.639, 4.639, 3.28], [0.0, 4.639, 3.28], [0.0, 2.32, 4.92], [0.0, 6.959, 4.92], [2.311, 6.938, 6.568], [2.327, 2.306, 6.567], [-2.64, 4.63, 8.226], [2.623, 4.627, 8.239], [-0.009, 4.486, 8.55], [-0.024, 2.327, 10.972], [-0.022, 6.9, 11.346], [-2.262, 2.297, 13.009], [2.204, 2.217, 13.002], [0.026, 0.029, 13.01], [-0.053, 4.503, 13.01], [2.297, 4.579, 13.701], [-2.341, 4.579, 13.739], [-0.019, 2.254, 13.904], [-3.464, 3.454, 14.741], [-1.221, 5.699, 14.743], [1.141, 3.418, 14.775], [3.459, 5.737, 14.773], [-1.164, 8.041, 15.408], [1.127, 5.751, 15.416], [-3.492, 5.731, 15.498], [-1.185, 3.424, 15.493], [3.445, 5.723, 17.298], [1.132, 8.048, 17.299], [1.152, 3.43, 17.3], [-1.173, 5.743, 17.297], [-1.174, 8.049, 17.988], [1.132, 5.743, 17.99], [-3.497, 5.734, 18.007], [-1.182, 3.419, 18.007], [-0.018, 9.211, 19.067], [2.295, 6.898, 19.068], [-2.34, 6.893, 19.067], [-0.024, 4.576, 19.068], [-0.023, 6.894, 19.768], [2.299, 4.576, 19.758], [-2.341, 4.576, 19.767], [-0.022, 2.255, 19.76]]}}, {"contact_face": "(130)", "contact_strains_percent": [4.0, 0.0], "area_angstrom2": 43.0, "formula": "B21Cd15Ta24Te18", "electron_barrier_eV": 0.32, "hole_barrier_eV": 0.92, "interface_energy_J_per_m2": 2.11, "rough_electron_barriers_at_the_semiconductors_upper_and_lower_faces_from_the_field_in_its_middle_eV": [0.5, 0.15], "k_mesh": [4, 4, 1], "largest_force_eV_per_angstrom": 0.036, "relaxation_settled": true, "thickest_mixed_layer_angstrom": 0.0, "contact_atoms": 45, "contact_atoms_over_3.6_angstrom_from_the_semiconductors": 32, "structure_from_the_learned_potential": {"lattice_angstrom": [[4.639, 4.639, 0.0], [-4.639, 4.639, 0.0], [0.738, -0.806, 38.637]], "species": ["B", "B", "Ta", "Ta", "Ta", "Ta", "B", "B", "B", "B", "Ta", "Ta", "Ta", "Ta", "B", "Te", "Te", "Te", "Cd", "Cd", "Cd", "Te", "Te", "Cd", "Cd", "Te", "Te", "Cd", "Cd", "Te", "Te", "Cd", "Cd", "Te", "Te", "Cd", "Cd", "Te", "Te", "Cd", "Cd", "Te", "Te", "Cd", "Cd", "Te", "Te", "Te", "Ta", "Ta", "Ta", "Ta", "B", "B", "B", "B", "Ta", "Ta", "Ta", "Ta", "B", "B", "B", "B", "Ta", "Ta", "Ta", "Ta", "B", "B", "B", "B", "Ta", "Ta", "Ta", "Ta", "B", "B"], "cartesian_positions_angstrom": [[-0.046, 4.254, -16.872], [-2.374, 1.928, -16.871], [-0.687, 0.242, -16.645], [1.642, 2.569, -16.641], [-2.41, 4.291, -16.462], [-0.09, 6.612, -16.344], [-0.707, 2.587, -16.069], [1.606, 4.914, -16.004], [-1.889, 5.932, -14.891], [-4.051, 3.775, -14.908], [-2.406, 2.009, -14.469], [-0.123, 4.286, -14.473], [0.517, 1.363, -14.265], [2.916, 3.617, -14.217], [-2.504, 4.385, -14.158], [-0.02, 6.488, -12.574], [1.108, 3.092, -12.153], [-1.189, 0.762, -12.112], [-2.436, 3.918, -11.894], [-3.906, 4.691, -9.623], [-0.724, 4.768, -9.842], [-0.008, 6.97, -8.197], [0.029, 2.41, -8.243], [-2.274, 2.279, -6.559], [2.315, 2.345, -6.526], [-2.32, 4.639, -4.92], [2.32, 4.639, -4.92], [4.639, 4.639, -3.28], [0.0, 4.639, -3.28], [0.0, 2.32, -1.64], [0.0, 6.959, -1.64], [2.32, 6.959, 0.0], [2.32, 2.32, 0.0], [-2.32, 4.639, 1.64], [2.32, 4.639, 1.64], [4.639, 4.639, 3.28], [0.0, 4.639, 3.28], [0.0, 2.32, 4.92], [0.0, 6.959, 4.92], [2.307, 7.04, 6.559], [2.307, 2.24, 6.546], [-1.941, 4.646, 8.196], [2.162, 4.635, 8.235], [-4.502, 4.658, 9.091], [1.645, 4.706, 11.049], [-0.603, 2.425, 11.277], [-1.798, 5.99, 11.795], [0.473, 8.258, 11.8], [2.256, 6.504, 13.416], [-0.057, 4.199, 13.434], [0.62, 1.199, 13.635], [2.917, 3.532, 13.674], [-2.243, 4.054, 14.182], [0.064, 6.388, 14.187], [3.569, 5.212, 15.209], [1.24, 2.882, 15.213], [0.624, 8.146, 15.55], [-1.696, 5.831, 15.557], [-1.092, 2.903, 15.84], [1.227, 5.225, 15.847], [0.581, 1.23, 16.048], [2.9, 3.55, 16.065], [-0.49, 4.619, 17.43], [1.831, 6.941, 17.43], [1.222, 2.912, 17.687], [3.542, 5.231, 17.685], [-0.531, 6.983, 17.961], [-2.85, 4.664, 17.962], [1.18, 5.271, 18.253], [-1.142, 2.953, 18.25], [-2.223, 6.361, 19.572], [0.091, 8.676, 19.569], [-0.512, 4.658, 19.842], [1.797, 6.967, 19.842], [2.367, 4.086, 20.14], [0.054, 1.76, 20.128], [-0.563, 7.014, 20.385], [-2.885, 4.698, 20.372]]}, "structure_relaxed_in_r2scan": {"lattice_angstrom": [[4.639, 4.639, 0.0], [-4.639, 4.639, 0.0], [0.777, -0.826, 38.611]], "species": ["B", "B", "Ta", "Ta", "Ta", "Ta", "B", "B", "B", "B", "Ta", "Ta", "Ta", "Ta", "B", "Te", "Te", "Te", "Cd", "Cd", "Cd", "Te", "Te", "Cd", "Cd", "Te", "Te", "Cd", "Cd", "Te", "Te", "Cd", "Cd", "Te", "Te", "Cd", "Cd", "Te", "Te", "Cd", "Cd", "Te", "Te", "Cd", "Cd", "Te", "Te", "Te", "Ta", "Ta", "Ta", "Ta", "B", "B", "B", "B", "Ta", "Ta", "Ta", "Ta", "B", "B", "B", "B", "Ta", "Ta", "Ta", "Ta", "B", "B", "B", "B", "Ta", "Ta", "Ta", "Ta", "B", "B"], "cartesian_positions_angstrom": [[-0.064, 4.245, -16.842], [-2.391, 1.917, -16.838], [-0.697, 0.22, -16.612], [1.635, 2.55, -16.608], [-2.426, 4.279, -16.449], [-0.111, 6.604, -16.321], [-0.721, 2.571, -16.048], [1.6, 4.892, -15.989], [-1.895, 5.924, -14.889], [-4.072, 3.751, -14.892], [-2.445, 1.988, -14.44], [-0.141, 4.303, -14.446], [0.501, 1.349, -14.236], [2.902, 3.603, -14.196], [-2.518, 4.376, -14.186], [-0.04, 6.505, -12.535], [1.104, 3.066, -12.165], [-1.192, 0.737, -12.123], [-2.384, 3.958, -11.944], [-3.813, 4.675, -9.635], [-0.681, 4.856, -9.887], [0.001, 6.996, -8.161], [0.042, 2.416, -8.271], [-2.249, 2.28, -6.57], [2.294, 2.347, -6.536], [-2.32, 4.639, -4.92], [2.32, 4.639, -4.92], [4.639, 4.639, -3.28], [0.0, 4.639, -3.28], [0.0, 2.32, -1.64], [0.0, 6.959, -1.64], [2.32, 6.959, 0.0], [2.32, 2.32, 0.0], [-2.32, 4.639, 1.64], [2.32, 4.639, 1.64], [4.639, 4.639, 3.28], [0.0, 4.639, 3.28], [0.0, 2.32, 4.92], [0.0, 6.959, 4.92], [2.306, 7.061, 6.573], [2.301, 2.246, 6.56], [-1.953, 4.663, 8.191], [2.188, 4.644, 8.243], [-4.488, 4.64, 9.188], [1.68, 4.663, 11.06], [-0.588, 2.41, 11.295], [-1.758, 5.981, 11.871], [0.496, 8.227, 11.87], [2.258, 6.51, 13.431], [-0.064, 4.194, 13.451], [0.614, 1.205, 13.626], [2.883, 3.567, 13.681], [-2.27, 4.082, 14.158], [0.03, 6.407, 14.138], [3.562, 5.225, 15.22], [1.229, 2.882, 15.226], [0.611, 8.147, 15.523], [-1.697, 5.829, 15.547], [-1.102, 2.909, 15.834], [1.208, 5.233, 15.844], [0.571, 1.233, 16.042], [2.891, 3.556, 16.072], [-0.489, 4.612, 17.417], [1.834, 6.933, 17.416], [1.22, 2.906, 17.691], [3.543, 5.222, 17.688], [-0.537, 6.982, 17.963], [-2.856, 4.664, 17.964], [1.178, 5.268, 18.245], [-1.142, 2.947, 18.243], [-2.214, 6.345, 19.574], [0.102, 8.659, 19.572], [-0.493, 4.634, 19.833], [1.814, 6.937, 19.831], [2.38, 4.066, 20.14], [0.073, 1.734, 20.123], [-0.545, 6.991, 20.397], [-2.871, 4.678, 20.375]]}}], "notes_on_the_results": {"notes": ["in cells 1, 2 and 3 the two interfaces together are rich in the semiconductor's anions, as the search could choose among a face's endings and add atoms; a real contact with fewer to draw on could have another barrier", "at electron barriers under 0.12 eV the Fermi level is inside r²SCAN's own conduction band, whose electrons may hold the barrier up", "the search could add or remove atoms at the chemical potentials given, as if from a reservoir, and the interface energy includes what that gained; had the two crystals been their only source, with pure elements left over, the same cells would give 2.98 J/m², or less if those elements reacted in turn", "the calculated gap is 0.2 to 0.4 eV narrower than the measured one"]}, "run_times": ["structure search with the learned potential PET-MAD, 5 runs (75 to 169 atoms): 271 to 1,034 s each on 16 vCPUs (AMD EPYC, Intel Xeon).", "r²SCAN relaxation in our DFT code, 3 runs (75 to 169 atoms): 79 to 198 s each on 16 vCPUs (AMD EPYC).", "r²SCAN single point in our DFT code (169 atoms): 884 s on 60 vCPUs (Intel Xeon).", "r²SCAN single point in our DFT code, 2 runs (75 to 78 atoms): 64 to 83 s each on 16 vCPUs (AMD EPYC)."]}